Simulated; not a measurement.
{"formula": "EuCr2B6", "space_group": "Immm", "property": "Bader charges", "method": {"name": "r²SCAN, with Bader's analysis of the density", "program": "our DFT code", "known_error": "In our tests on over 100 crystals, our DFT code's and VASP's mean charges of an element differed by 0.01 e in the median, and by about 0.3 e at most, in perchlorates, where our DFT code's match a calculation with all the electrons."}, "notes": ["Sites are numbered by element in the order of the structure's list, and are given only where an element's atoms differ by 0.05 e or more.", "A Bader charge is not an oxidation state: in a salt it's usually smaller, and in an alloy it also counts how the atoms share the space.", "Our own script averages the atoms' charges, and gives any maximum of the density on a bond between two like atoms of a non-metal or metalloid to those atoms.", "Electrons between the atoms, as in an electride, count as an atom's unless the density has a maximum there.", "The remaining notes are on the crystal's structure and ground state.", "r²SCAN puts Eu's filled 4f levels too high, which narrows the gap of a compound of divalent Eu or closes it, and its volume can be 5% too small. It also binds trivalent Eu too weakly, by about 0.6 eV for each Eu atom beyond its usual error, in our test against measurement. r²SCAN puts the magnetic metals Cr, Fe and Co too low in energy beside many of their compounds, so one that has been made can seem unstable, most of all where that element is among its competing phases.", "r²SCAN can give a metal moments that are too large, or that the real one lacks, and can choose the wrong order."], "caution": "The crystal's structure or ground state is in some doubt; see the notes after the results.", "values": {"mean_charges_e": {"Eu": 1.35, "Cr": 0.96, "B": -0.54}, "charges_of_unlike_sites_e": {"B1": -0.59, "B2": -0.52}, "mean_basin_volumes_Å3": {"Eu": 15.5, "Cr": 8.7, "B": 8.5}}, "structure": {"cell": {"a": 3.052, "b": 6.575, "c": 8.344}, "sites": [["Eu", "2a", 0, 0, 0], ["Cr", "4j", 0.5, 0, 0.3439], ["B", "4h", 0, 0.1369, 0.5], ["B", "8l", 0, 0.2354, 0.3022]], "relaxed_in": "r²SCAN", "starting_structure": "a calculated one from the Open Quantum Materials Database"}, "ground_state": {"method": "r²SCAN", "program": "our DFT code", "energy_above_hull_meV_per_atom": 2, "magnetic_order": "antiferromagnetic", "kind_of_order_is_decided_in_this_method": false}, "notes_on_the_results": {"notes": ["The remaining notes are on the crystal's structure and ground state.", "The magnetic order is undecided, since the lowest states are too close to rank with confidence."]}, "run_times": {"this_property": ["Our DFT code, r²SCAN single point with Bader charges (18 atoms, 540 k-points, spin-polarised): 30 s on 16 vCPUs (AMD EPYC)."]}}